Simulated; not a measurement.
{"formula": "HfO2", "space_group": "Pca2_1", "property": "point defect", "of": {"defect": "Co on Hf's site"}, "method": {"name": "r²SCAN supercell at one k-point, searched from several starting structures in PBEsol, relaxed in VASP, given its energies by single points in our DFT code, corrected for its size, and set against HSE06's band edges, with VASP's changes of energy in a larger supercell of 192 atoms", "program": "VASP 6.6.1 for the supercells' structures, with our DFT code for their energies, our DFT code for the band edges and the permittivity, and pydefect 0.10.1 for the correction", "known_error": "Twenty-nine levels of Ti to Cu, nearly all in tetrahedral semiconductors, were 0.2 eV from measured ones on average, but both in gaps of over 3.5 eV were 0.8 too high; formation energies were 0.5 eV off for Schottky and Frenkel pairs, nearly all in halides, and a like calculation of neutral oxygen vacancies was 0.8 eV off; those tests had no larger supercell. This method failed a later check on 3d metals on a host atom's site, though it would have passed without the cases in Ge. It missed 8 of 35 measured levels, and we allowed at most a fifth. With each missed one put at a band edge, it was off by 19% of the gap on average, and a guess of mid-gap by 23%. That leaves out 10 more, which it hadn't been run for. Of the 19 in hosts other than Ge it missed 1, and was off by 10%, against that guess's 24%. All those tests but the oxygen vacancies' had VASP's energies for the supercells, and not our DFT code's. The cells weren't relaxed again in our DFT code, which would usually change the energies only slightly. A capture's relaxation and emission peak are more sensitive to that."}, "notes": ["Charges from +3 to −3 were calculated, in a supercell of 96 atoms whose images lie 10.5 Å apart. There, at one mean-value k-point, away from Γ, VASP relaxed 84 defect structures with PBEsol, and then, with r²SCAN, the best at each charge that the defect held. A relaxation stops, often at its first step in the second functional, once it is predicted to gain under 4 meV more in the first or 8 meV in the second, and that gain is counted. One that runs out of steps may have up to 50 meV left. The size correction (after Kumagai and Oba) uses a static permittivity of 19 to 24 by axis.", "The remaining notes are on the crystal's structure and ground state.", "The gap in r²SCAN is typically 20 to 30% too narrow, by our tests."], "caution": "Some of these results are doubtful; see the notes after them.", "structure": {"cell": {"a": 5.247, "b": 5.031, "c": 5.06}, "sites": [["Hf", "4a", 0.0325, 0.233, 0], ["O", "4a", 0.133, 0.43, 0.3602], ["O", "4a", 0.2321, 0.9611, 0.7499]], "relaxed_in": "r²SCAN", "starting_structure": "a calculated one from the Materials Project"}, "values": {"host_band_gap_eV": 6.08, "stable_charges": [3, 2, 1, 0, -1, -2, -3], "transition_levels": [{"charges": "+3/+2", "above_valence_band_eV": 0.12, "below_conduction_band_eV": 5.97}, {"charges": "+2/+1", "above_valence_band_eV": 0.8, "below_conduction_band_eV": 5.28}, {"charges": "+1/0", "above_valence_band_eV": 1.12, "below_conduction_band_eV": 4.96}, {"charges": "0/-1", "above_valence_band_eV": 1.51, "below_conduction_band_eV": 4.57}, {"charges": "-1/-2", "above_valence_band_eV": 2.39, "below_conduction_band_eV": 3.7}, {"charges": "-2/-3", "above_valence_band_eV": 5.12, "below_conduction_band_eV": 0.96}], "formation_energy_with_fermi_level_at_valence_band_top_eV": {"+3": 0.52, "+2": 0.64, "+1": 1.43, "0": 2.56, "-1": 4.07, "-2": 6.46, "-3": 11.58}, "formation_energy_with_fermi_level_in_mid_gap_eV": 0.37, "growth_for_these_energies": {"favours_the_defect": "most", "chemical_potentials_from_elements_at_0_K_eV": {"Co": -1.72, "Hf": -9.14}, "in_equilibrium_with": ["O₂ gas at 1000 K and 1 bar", "solid Co₃O₄ from the Materials Project"]}, "unpaired_electrons": {"+3": null, "+2": 1, "+1": 2, "0": null, "-1": 4, "-2": 3, "-3": 2}, "capture_of_a_carrier": {"charge_before": -1, "captures": "electron", "zero_phonon_line_eV": 3.7, "relaxation_energy_eV": 1.09, "mean_phonon_energy_meV": 64, "huang_rhys_factor": 17.1, "classical_barrier_to_nonradiative_capture_eV": 1.55, "emission_peak_if_radiative_eV": 2.6, "emission_width_at_300_K_eV": 0.68}}, "ground_state": {"method": "r²SCAN", "program": "our DFT code", "energy_above_hull_meV_per_atom": 20, "magnetic_order": "none"}, "notes_on_the_results": {"notes": ["Aligned by the mean electrostatic potential, HSE06's valence-band top lies 0.71 eV below r²SCAN's, and its conduction-band bottom 0.47 eV above r²SCAN's, whose gap is 4.90 eV with the supercell's settings. These values leave out spin–orbit coupling, which narrows the ground state's gap by 0.05 eV. Unless it is said below, a deep level stays put while those edges move, so its depth changes by that edge's shift.", "The formation energies and levels are from single points in our DFT code with r²SCAN, at the same k-point, on the structures that VASP relaxed: the perfect cell's and the defect's at charges of +3, +2, +1, 0, −1, −2 and −3. The elements' energies are our DFT code's too, as the chemical potentials are. The structures, the spins, the orbitals that decide which states count, the changes in the larger supercell and the relaxation that follows a capture are VASP's. So are r²SCAN's own gap and band edges above, and the energy by which the perfect crystal traps a carrier, which therefore compares only roughly with the energies here.", "With r²SCAN, VASP also relaxed the states that are stable or nearly so in a larger supercell, of 192 atoms whose images lie 14.3 Å apart, and corrected them likewise. That changed their energies by +0.03 eV at +3, +0.04 eV at +2, +0.04 eV at +1, +0.01 eV at 0, +0.01 eV at −1, +0.04 eV at −2 and +0.04 eV at −3. The results include those changes, while the structures, the relaxation that follows a capture and any other state's energy are the first cell's. Counting from the valence-band top, the first cell alone gave (+3/+2) at 0.11 eV; (+2/+1) at 0.79 eV; (+1/0) at 1.15 eV; (0/−1) at 1.52 eV; (−1/−2) at 2.35 eV; (−2/−3) at 5.12 eV.", "At a charge of −1, with four unpaired electrons and 78% of the atoms' spin on one Co, it has 5 O at 1.83 to 2.24 Å, where Hf had 7 O at 2.03 to 2.24 Å (of which 2 O are now 2.37 to 2.76 Å away), and lies 0.3 Å off the site. At a charge of −2, with three unpaired electrons and 91% of the atoms' spin on one Co, it has 6 O at 2.06 to 2.28 Å, where Hf had 7 O at 2.03 to 2.24 Å (of which 1 O is now 2.56 Å away). At a charge of 0, with one unpaired electron and 72% of the atoms' spin on one Co, it has 6 O at 1.86 to 2.07 Å, where Hf had 7 O at 2.03 to 2.24 Å (of which 1 O is now 2.95 Å away), and lies 0.3 Å off the site. At a charge of +1, with two unpaired electrons and 88% of the atoms' spin on one Co and one O, it has 6 O at 1.71 to 2.04 Å, where Hf had 7 O at 2.03 to 2.24 Å (of which 1 O is now 2.96 Å away), and lies 0.3 Å off the site. At a charge of −3, with two unpaired electrons and 92% of the atoms' spin on one Co, it has 4 O at 1.98 to 2.32 Å, where Hf had 7 O at 2.03 to 2.24 Å (of which 3 O are now 2.53 to 3.21 Å away), and lies 0.7 Å off the site.", "At a charge of −1 the defect can capture an electron from the conduction-band bottom, which frees 3.70 eV. The atoms then move, by 2.6 amu^½ Å in mass-weighted distance, and give 1.09 eV to phonons, so the emission peaks at 2.60 eV. Of that relaxation, 0.34 eV is the correction for the cell's size, mostly for the ions' polarisation beyond it. The motion and its forces are only those within the cell. By the forces that set off that motion, the phonons' mean energy is 64 meV, and so the Huang–Rhys factor is 17. That makes the band 0.62 eV wide at half its height in the cold, and 0.68 eV at 300 K. The two states' parabolas cross 1.6 eV up, which is the classical barrier to capture without light. Any error in HSE06's gap passes into these energies. Stiff modes rule the phonons' mean energy, so the Huang–Rhys factor is a lower bound. This isn't the light of a transition within Co's own d or f shells, which wasn't calculated. The electron is taken from its band's edge, though by this method it first traps itself in this crystal, by 0.36 eV, which would lower the zero-phonon line by as much. In our tests in GaN, this method's emission peaks were 0.15 to 0.9 eV too low.", "Where Co has a partly filled d or f shell, its levels are less sure, since r²SCAN misplaces such a shell. The spin isn't settled, since in the first supercell, with three unpaired electrons the charge of 0 lies only about 0.11 eV higher than with one. At a charge of +3 a state with four unpaired electrons lay lowest in PBEsol, but had some of its charge in a band. So the one that was kept, with no unpaired electrons, may be an excited state, and that charge more stable than it seems. That near the valence-band top, and at so high a charge, (+3/+2) may not lie in the gap at all, given the error of the correction for the cell's size.", "O₂ is taken as no richer than at 1000 K and 1 bar, and all else is at 0 K. With the Fermi level less than 2.86 eV below the conduction-band bottom its energy is below zero, so it would form until it had pushed the Fermi level back.", "The level (+3/+2) lies inside r²SCAN's own valence band, and would leave the gap if it moved with that edge to HSE06's. By this method, the last hole at a charge of +3 is bound hardly more deeply, if at all, than one that traps itself in the perfect crystal, which gains 0.57 eV with its self-interaction avoided. So it may belong or pass to the host, and that charge may not be stable. Its structure at a charge of +3 and +2 isn't described here, and may differ by bonds that are broken or made. Only the nearest neighbours are listed, so longer bonds may be left out. HSE06 often makes so wide a gap too narrow, by a few tenths of an eV or, in the widest, by over 2 eV, so levels may lie further from one edge or both than is given, and one just inside the true gap may be missed. The edges' error also passes into the formation energies of charged states, and of those with a shallow or localised carrier.", "This defect has settled charges or levels only in r²SCAN, so no other functional confirms them.", "The remaining notes are on the crystal's structure and ground state.", "The crystal lies 20 meV per atom above another structure of this formula, a measured one (COD 1528988) in space group P2_1/c."]}, "run_times": {"this_property": ["Our DFT code, r²SCAN single point, 9 runs: from 13 s (12 atoms, 96 k-points) to 3.1 min (96 atoms, 1 k-point, spin-polarised, charged cell) on 4 vCPUs, summing to 19 min.", "Our DFT code, HSE06 single point with band energies (12 atoms, 36 k-points, bands at 10 k-points): 60 s on 16 vCPUs (AMD EPYC).", "Our DFT code, r²SCAN single point with band energies (12 atoms, 128 k-points, bands at 4 k-points): 17 s on 4 vCPUs (AMD EPYC).", "Our DFT code, r²SCAN DFPT Γ-point phonons, permittivity and Born charges with their ground state (12 atoms, 96 k-points, further k-points of its own for the field's response): 32 s on 16 vCPUs (AMD EPYC).", "pydefect, finite-size charge corrections, 98 runs: 2 to 3 s each on 4 vCPUs, summing to 4.2 min.", "Its runs, timed or not, include those on the perfect crystal, and any on an element, but not those behind its hull of competing phases."]}}